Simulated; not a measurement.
{"formula": "ZnIn2S4", "space_group": "Fd-3m", "property": "point defect", "of": {"defect": "S on Zn's site"}, "method": {"name": "DD-RSH-CAM supercell at one k-point, with the atoms held where r²SCAN left them after a search in PBEsol, and corrected for its size", "program": "VASP 6.6.1, with our DFT code for the band gap and the permittivities, and pydefect 0.10.1 for the correction"}, "notes": ["Only the nearest neighbours are listed, so longer bonds may be left out.", "The remaining notes are on the crystal's structure and ground state.", "The gap in r²SCAN is typically 20 to 30% too narrow, by our tests."], "caution": "Some of these results are doubtful; see the notes after them.", "structure": {"origin_choice": 2, "cell": {"a": 10.641}, "sites": [["Zn", "8a", 0.125, 0.125, 0.125], ["In", "16d", 0.5, 0.5, 0.5], ["S", "32e", 0.254, 0.254, 0.254]], "relaxed_in": "r²SCAN", "starting_structure": "a calculated one from the Materials Project"}, "values": {"host_band_gap_eV": 2.77, "stable_charges": [4, 3, 2, 1, 0, -1, -2], "transition_levels": [{"charges": "+4/+3", "above_valence_band_eV": 0.25, "below_conduction_band_eV": 2.52}, {"charges": "+3/+2", "above_valence_band_eV": 0.53, "below_conduction_band_eV": 2.24}, {"charges": "+2/+1", "above_valence_band_eV": 0.77, "below_conduction_band_eV": 2.0}, {"charges": "+1/0", "above_valence_band_eV": 1.15, "below_conduction_band_eV": 1.62}, {"charges": "0/-1", "above_valence_band_eV": 1.8, "below_conduction_band_eV": 0.97}, {"charges": "-1/-2", "above_valence_band_eV": 2.23, "below_conduction_band_eV": 0.54}]}, "ground_state": {"method": "r²SCAN", "program": "our DFT code", "energy_above_hull_meV_per_atom": 0, "magnetic_order": "none"}, "notes_on_the_results": {"notes": ["Charges from +4 to −2 were calculated, in a supercell of 56 atoms whose images lie 10.6 Å apart. There, at one mean-value k-point, away from Γ, VASP relaxed 27 defect structures with PBEsol, and then, with r²SCAN, the best at each charge that the defect held. A relaxation stops, often at its first step in the second functional, once it is predicted to gain under 4 meV more in the first or 8 meV in the second, and that gain is counted. One that runs out of steps may have up to 50 meV left. The size correction (after Kumagai and Oba) uses a static permittivity of 13.0.", "VASP then ran DD-RSH-CAM on seven of the defect's structures and on the perfect cell, with the atoms held. Those are the states that were stable in r²SCAN or might become so, and the hybrid hasn't tested any other charge. The valence-band top is the perfect cell's highest level, moved by r²SCAN's step from its k-point to the true top, and the gap of 2.8 eV is DD-RSH-CAM's by our DFT code. DD-RSH-CAM's share of exact exchange falls from 100% at short range to 15% at long range, which is the inverse of the crystal's electronic permittivity, and is half way between at 0.4 Å.", "As the Fermi level rises through the gap, the defect's charge goes from +4 to +3, then +2, then +1, then 0, then −1, then −2. (+4/+3) lies 0.25 eV above the valence-band top and 2.52 eV below the conduction-band bottom. (+3/+2) lies 0.53 eV above the valence-band top and 2.24 eV below the conduction-band bottom. (+2/+1) lies 0.77 eV above the valence-band top and 2.00 eV below the conduction-band bottom. (+1/0) lies 1.15 eV above the valence-band top and 1.62 eV below the conduction-band bottom. (0/−1) lies 1.80 eV above the valence-band top and 0.97 eV below the conduction-band bottom. (−1/−2) lies 2.23 eV above the valence-band top and 0.54 eV below the conduction-band bottom.", "Counting from the valence-band top, the study from r²SCAN's energies, in HSE06's gap of 2.4 eV, has (+3/+2) at 0.08 eV; (+2/+1) at 0.67 eV; (+1/0) at 0.87 eV; (0/−1) at 1.58 eV; (−1/−2) at 1.95 eV. That puts (+3/+2) 2.28 eV, (+2/+1) 1.69 eV, (+1/0) 1.49 eV, (0/−1) 0.78 eV and (−1/−2) 0.41 eV below HSE06's conduction-band bottom. Not all of that study's levels are settled.", "At a charge of +4, it has 4 S at 1.96 to 2.51 Å, where Zn had 4 S at 2.38 Å. At a charge of +3, with one unpaired electron and 49% of the atoms' spin on two S, it has 3 S at 2.03 to 2.11 Å, where Zn had 4 S at 2.38 Å (of which 1 S is now 2.82 Å away), and lies 0.3 Å off the site. At a charge of +2, it has 3 S at 1.93 to 2.53 Å, where Zn had 4 S at 2.38 Å (of which 1 S is now 2.62 Å away). At a charge of +1, with one unpaired electron and 42% of the atoms' spin on one S, it has 2 S at 2.04 to 2.07 Å, where Zn had 4 S at 2.38 Å (of which 2 S are now 2.79 to 2.96 Å away), and lies 0.5 Å off the site. At a charge of 0, it has 3 S at 2.15 to 2.41 Å, where Zn had 4 S at 2.38 Å (of which 1 S is now 3.35 Å away), and lies 0.8 Å off the site.", "At a charge of +2, DD-RSH-CAM leaves a force of 1.2 eV/Å, net of any in the perfect cell, on an atom, so that state might gain up to some tenths of an eV by relaxing.", "That near the valence-band top, and at so high a charge, (+4/+3) may not lie in the gap at all, given the error of the correction for the cell's size."], "on_the_method": {"known_error": "This sort of defect wasn't checked systematically, but donors' levels deeper than 0.1 eV were 0.4 eV from measured ones on average, and anion vacancies' 0.2 eV."}}, "run_times": {"this_property": ["Our DFT code, r²SCAN DFPT permittivity and Born charges with their ground state (14 atoms, 4×4×4 k-mesh, further k-points of its own for the field's response): 14 s on 16 vCPUs (AMD EPYC).", "Our DFT code, RPA@r²SCAN dielectric matrix at one q-point with its ground state (14 atoms, 1 k-point, 1,257 empty bands, 150 eV screening cutoff): 20 s on 16 vCPUs (Intel Xeon).", "Our DFT code, DD-RSH-CAM single point (14 atoms, 3×3×3 k-mesh): 29 s on 16 vCPUs (Intel Xeon).", "Our DFT code, DD-RSH-CAM's screened stand-in single point with band energies (14 atoms, 3×3×3 k-mesh, bands at 1 k-point): 61 s on 16 vCPUs (Intel Xeon).", "Our DFT code, r²SCAN single point (14 atoms, 3×3×3 k-mesh): 7 s on 4 vCPUs (Intel Xeon).", "Our DFT code, HSE06 single point with band energies (14 atoms, 3×3×3 k-mesh, bands at 1 k-point): 37 s on 16 vCPUs (Intel Xeon).", "Our DFT code, r²SCAN single point with band energies (14 atoms, 4×4×4 k-mesh, bands at 4 k-points): 8 s on 4 vCPUs (Intel Xeon).", "Our DFT code, r²SCAN DFPT Γ-point phonons, permittivity and Born charges with their ground state (14 atoms, 4×4×4 k-mesh, further k-points of its own for the field's response): 37 s on 16 vCPUs (AMD EPYC).", "pydefect, finite-size charge corrections, 34 runs: 2 to 4 s each on 4 vCPUs, summing to 88 s.", "Its runs, timed or not, include those on the perfect crystal, and the semilocal search for the defect's structures."]}}